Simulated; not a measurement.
{"formula": "MnZrI6", "space_group": "P-31c", "property": "Bader charges", "method": {"name": "r²SCAN+U+rVV10 (U = 1.7 eV on Mn), with Bader's analysis of the density", "program": "our DFT code", "known_error": "In our tests on over 100 crystals, our DFT code's and VASP's mean charges of an element differed by 0.01 e in the median, and by about 0.3 e at most, in perchlorates, where our DFT code's match a calculation with all the electrons."}, "notes": ["A Bader charge is not an oxidation state: in a salt it's usually smaller, and in an alloy it also counts how the atoms share the space.", "Our own script averages the atoms' charges, and gives any maximum of the density on a bond between two like atoms of a non-metal or metalloid to those atoms.", "The values leave out spin–orbit coupling.", "The remaining notes are on the crystal's structure and ground state.", "In our tests on five chlorides and bromides, the gap in r²SCAN with a U was up to 1.5 eV too narrow.", "With spin–orbit coupling a gap in r²SCAN+U+rVV10 is usually too narrow, so it needn't be nearer the real one than the gap without.", "r²SCAN+U+rVV10 can choose the wrong magnetic order, or give one to a crystal that really has none."], "structure": {"cell": {"a": 7.177, "c": 13.531}, "sites": [["Mn", "2a", 0, 0, 0.25], ["Zr", "2c", "1/3", "2/3", 0.25], ["I", "12i", 0.0131, 0.3375, 0.1266]], "relaxed_in": "r²SCAN+U+rVV10 (U = 1.7 eV on Mn)", "starting_structure": "a calculated one, made by putting other elements into a structure from the Materials Project or the Crystallography Open Database and relaxing it with the learned potential PET-OMat"}, "values": {"mean_charges_e": {"Mn": 1.21, "Zr": 2.04, "I": -0.54}, "mean_basin_volumes_Å3": {"Mn": 13.4, "Zr": 14.2, "I": 45.6}}, "ground_state": {"method": "r²SCAN+U+rVV10", "program": "our DFT code", "energy_above_hull_meV_per_atom": 0, "magnetic_order": "antiferromagnetic"}, "run_times": {"this_property": ["Our DFT code, r²SCAN+U+rVV10 single point with Bader charges (16 atoms, 75 k-points, spin-polarised): 86 s on 16 vCPUs (Intel Xeon)."]}}